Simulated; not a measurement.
{"fragment": "Ni(CH2CHCH2)", "formula": "NiC3H5", "face": "NiSi₂(111)", "about": "Part of a network of reactions for the thermal atomic layer deposition of NiSi2 on itself. The slab was cut from the crystal at rev-vdW-DF2's lattice (a = 5.437 Å), and is 10.9 Å thick, with its lowest 50% of atoms held and Si outermost. In rev-vdW-DF2 it had the lowest surface energy of 18 endings of 9 low-index faces that aren't polar, each in its smallest cell, at chemical potentials midway between those of the film's equilibria with its two neighbouring solids. In rev-vdW-DF2's tests of this slab with Cl, CO and an adatom, a finer k-mesh than the energies' moved an energy of adsorption by up to 0.02 eV (2.5%), a wider cell (where the site was the same) by 0.009 eV (1.1%), and more held layers by 0.01 eV (1.2%), where the percentages are of those energies' mean size.", "method": "Plane-wave PAW DFT. rev-vdW-DF2 made the structures and vibrations, from starts that learned potentials proposed, and r²SCAN+rVV10, optB88-vdW and RPBE are single points on those structures. optB88-vdW is close kin to rev-vdW-DF2, so their agreement shows little, and RPBE has no dispersion, so it binds large fragments too weakly. A star marks what is adsorbed. Each fragment is alone in its cell on a clean face, where a film that grows is crowded and rough. Energies are electronic, with no zero-point energy unless they say so. The slab is Ni36Si72, with its lowest 54 atoms held, in a cell of 1.15 nm² by 27.5 Å, with a dipole correction. Its k-mesh is 2×2 shifted for structures and 3×3 shifted for energies, which are extrapolated from a Gaussian smearing of 0.2 eV. Each energy had a search for lower electronic states. rev-vdW-DF2's also tested for a magnet, and the other methods have spin only where it found one. Free molecules and solids were relaxed in rev-vdW-DF2 too, in cells and meshes of their own, and each method has one cutoff for them and the slab. Atoms count as bonded within 1.22 times the sum of their covalent radii plus 0.1 Å, and hollows of different stacking aren't told apart. Wavenumbers are with the slab held still, so by the reduced mass the stretch of a bond to one of its atoms is too low, by up to about half where that atom is much the lighter.", "search": "The learned potential PET-MAD relaxed 56 starts, which were made by docking it at random sites. It then tried 32 changes to the lowest. Another learned potential relaxed 96 more starts. DFT relaxed 2 of the proposed structures.", "known_errors": ["Against 9 binding energies of H, O and small molecules on Ru, Rh and Ir, derived from measurements, the mean absolute error was 0.33 eV (29% of the mean size) in rev-vdW-DF2, 0.49 (43%) in r²SCAN+rVV10, 0.33 (29%) in optB88-vdW and 0.29 (25%) in RPBE. In rev-vdW-DF2, all of them were too strong. RPBE's error is mostly that of NH₃ and two alkanes, which it binds too weakly or not at all. In rev-vdW-DF2, 7 differences between them of over 0.2 eV (0.61 on average) were 25% off, and 100% had the right sign. So rev-vdW-DF2 missed our pass mark (0.2 eV and 25%, with differences under 50% off and 85% right in sign). Trends between faces are barely tested. No measured case had a halogen, a precursor or a large ligand, or was on Mo or a compound.", "In all 26 whole reactions that were checked against tabulated enthalpies (of metal halides, carbonyls and RuO₄), all four methods put the way from the gaseous precursor to the film too far uphill, by a mean 1.6 to 1.9 eV a molecule (47% to 57% of the mean size). Their spread doesn't show this error, and how it's shared among the steps is unknown.", "A random 75 early fragments were searched again, about three times as hard and from another seed. In rev-vdW-DF2 that found a state over 0.1 eV lower (3% of a mean formation energy) in 6 of them, by at most 0.8 eV. The larger ones among them had had about 50 to 65 starts on PET-MAD, where later ones have 112."], "formation_energy_eV": {"reaction": "Ni(solid) + 3 CH4(g) → Ni(CH2CHCH2)* + 3.5 H2(g)", "rev-vdW-DF2": 1.64, "r²SCAN+rVV10": 1.83, "optB88-vdW": 1.66, "RPBE": 2.46, "range": "0.82 eV, 43% of their mean size (0.19 eV without RPBE)", "signs": "agree"}, "in_rev-vdW-DF2": {"bonded": "Ni to 3 Ni and 4 Si; C to 1 Si", "bonds_to_the_slab_Å": {"Ni1–Si(s)": [2.28, 2.28, 2.3, 2.46], "Ni1–Ni(s)": [2.59, 2.64, 2.67], "C2–Si(s)": [1.93]}, "own_bonds_Å": {"C2–H3": 1.1, "C2–H4": 1.1, "Ni1–C5": 2.13, "C2–C5": 1.5, "C5–H6": 1.09, "Ni1–C7": 2.11, "C5–C7": 1.39, "C7–H8": 1.09, "C7–H9": 1.09}, "bader_charge_e": -0.72, "bader_charges_e": {"Ni1": -0.1, "C2": -0.6, "H3": 0.03, "H4": 0.03, "C5": -0.09, "H6": 0.04, "C7": -0.12, "H8": 0.04, "H9": 0.05}, "work_function_eV": {"clean": 4.74, "with_it": 4.3}, "d_band_centre_of_the_bonded_atoms_when_clean_eV": -2.67, "largest_move_of_a_slab_atom_Å": 0.16, "poses_and_their_eV_above_it_on_the_structures_mesh": [["Ni to 3 Ni and 4 Si; C to 1 Si", 0.0], ["Ni to 1 Ni and 2 Si; C to 1 Si", 0.77]], "structure_Å": "Ni1 0.00 0.00 0.69; C2 2.21 1.25 2.07; H3 2.00 2.27 2.42; H4 3.22 0.95 2.39; C5 1.16 0.25 2.46; H6 1.50 -0.76 2.68; C7 -0.17 0.58 2.71; H8 -0.47 1.63 2.77; H9 -0.84 -0.14 3.17; Si(s) 0.05 0.06 -1.58; Ni(s) 1.97 -1.02 -0.74; Ni(s) 0.09 2.26 -0.73; Ni(s) -1.87 -1.06 -0.76; Si(s) 0.05 -2.20 0.07; Si(s) -1.87 1.17 0.04; Si(s) 2.07 1.21 0.14"}, "run_times": ["a search for a fragment's poses with the learned potential PET-MAD (117 atoms): 352 s on 16 vCPUs (AMD EPYC).", "relaxations with a learned potential, and not DFT (117 atoms): 19 s on one shared H100.", "rev-vdW-DF2 relaxation of a slab, 3 runs (108 to 117 atoms): 33 to 206 s each on 16 vCPUs (AMD EPYC).", "rev-vdW-DF2 single point on a slab, with a search for lower electronic states, 3 runs (108 to 117 atoms): 26 to 423 s each on 16 vCPUs (AMD EPYC).", "r²SCAN+rVV10 single point on a slab, with a search for lower electronic states, 2 runs (108 to 117 atoms): 128 to 299 s each on 16 vCPUs (AMD EPYC).", "optB88-vdW single point on a slab, with a search for lower electronic states, 2 runs (108 to 117 atoms): 47 to 100 s each on 16 vCPUs (AMD EPYC).", "RPBE single point on a slab, with a search for lower electronic states, 2 runs (108 to 117 atoms): 45 to 64 s each on 16 vCPUs (AMD EPYC).", "rev-vdW-DF2 force constants of an adsorbate by finite differences in the DFT code, 2 runs (117 atoms): 666 to 740 s each on 16 vCPUs (AMD EPYC)."]}